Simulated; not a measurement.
{"material": "amorphous SiO₂/largely crystalline HfO₂ with an oxide layer of 50% La and 50% Lu, at 10.9×10¹⁴ cations/cm²", "family": "thinner and thicker dipole layers between amorphous silica and largely crystalline hafnia", "design": {"dopant": "La", "codopant": "Lu", "share": 50, "cations": 12}, "added_cations_1e14_per_cm2": {"La": 5.44, "Lu": 5.44}, "method": "Learned potentials made this structure. NEP89 quenched the two films, and PET-MAD relaxed them, and then, with every mass set to 25 u, melted the middle of the stack at 5000 K, held it at 3200 K for 4.5 ps, cooled it to 1400 K in 9 ps and then to 100 K, and relaxed it. r²SCAN at 500 eV (PAW, Γ point, dipole correction) then relaxed it for up to 12 steps, towards 0.12 eV/Å. Atoms tagged 0 stayed where the potentials put them, and those tagged 2 moved as one body. The undoped stacks' and crystalline oxides' values were calculated beforehand in the DFT code, with the same PAW files. A threshold shift is the vacuum step of a blank, which is the same stack with a layer of HfO₂, less this stack's. The blank's layer has as many cations as this one. What HSE06 adds to the blank is taken from a blank with eight. No cell was tested for whether bonds still join the silica to the hafnia.", "check_against_measurements": "At this dose the method failed its check. With La, Al and Y, mean shifts from the blank were 0.37 V off, where predicting no shift gives 0.29, though the three came out in the measured order. From the stack with no layer, which wasn't the check's zero, they were 0.20 V off. The measured values were interpolated or scaled from other doses, and the other elements and quantities are unchecked at this one. Measured with La alone, in other stacks: −55 mV for each 10¹⁴/cm² (Suarez-Segovia et al., IEEE Electron Device Letters), and −0.35 V from a cap of unknown dose (Sato et al., VLSI Symposium 2008). No measured shift was compared for Lu.", "limits": "There is no silicon channel, gate metal or fixed charge, and the layer was put at the interface by hand. The potentials have no explicit long-range electrostatics. PET-MAD's energies favour large dipoles more than r²SCAN's do, so it probably exaggerates differences between layers. The slab's free faces can set its gap. The melt's height is fixed by an assumed volume for each oxide, which the added thickness mostly repeats.", "note": "This is one small glass. Its step scatters from glass to glass by 0.6 to 1.2 V, depending on the layer, so only the mean of many is a prediction. A state's shares are as the DFT code divides it among the atoms, and another division would give other shares.", "zero_of_the_shifts": "The blank only adds HfO₂ to HfO₂, which should shift nothing, yet its vacuum step lies 0.41 ± 0.05 V from that of the stack with no layer, for an unknown cause. So the zero of these shifts is unsure by about that much, and those from the blank were mostly more negative than the measured ones.", "threshold_shift_of_all_cells_V": {"mean": -0.626, "standard_error": 0.07, "cells": 127, "mean_from_the_stack_with_no_layer": -0.213}, "r2SCAN": {"vacuum_step_hafnia_less_silica_eV": -1.73, "slab_gap_eV": 3.762, "highest_filled_state_shares": {"O": 0.94, "Si": 0.0, "Hf": 0.04, "La": 0.01, "Lu": 0.0}, "lowest_empty_state_shares": {"O": 0.45, "Si": 0.02, "Hf": 0.04, "La": 0.43, "Lu": 0.06}, "threshold_shift_V": -0.129, "largest_force_left_eV_per_angstrom": 0.358, "dopants": {"La": {"effective_coordination_number": 5.37, "oxygen_bond_angstrom": 2.421, "share_of_its_oxygens_on_Si": 0.41, "share_of_its_oxygens_on_Hf": 0.45}, "Lu": {"effective_coordination_number": 4.76, "oxygen_bond_angstrom": 2.171, "share_of_its_oxygens_on_Si": 0.44, "share_of_its_oxygens_on_Hf": 0.48}}, "Si_O_Si_bridges": 40, "oxygens_on_one_Si": 16, "O_O_bonds": 0}, "structure_from_the_learned_potentials": {"cell_angstrom": [10.5, 10.5, 31.0], "elements": "O Si O O O O Si O O O Si O O Si O O Si Si Si O O Si O O O Si Si O Si O O O Si O O Si Si O O Si O Si O Si O O O O Si Si O O Si O O Si O O Si O O O O O O O Si O O O Si O O O Hf O O O O O Hf O O Hf O O Hf O O O Hf O O O Hf O O O Hf O Hf O O O O O O O O O O O Hf O O Hf Hf Hf O O Hf O O Hf Hf Hf Hf Hf Hf Hf O O O Hf Hf Hf O O O O O O Hf O O O O La O O O O Lu O Lu O O O La Lu O La La Lu Lu Lu La La O O O O O O", "tags": "010010001011001101110100101100110100100110001000000100100001011101101111112212221112112212212112212111222112122222112122222121222111111121111212111111111111111111111111111111", "positions_angstrom": [[7.891, 5.193, 6.505], [9.438, 1.827, 10.432], [6.822, 0.282, 8.235], [1.609, 0.13, 8.185], [4.075, 2.636, 9.939], [0.536, 1.276, 6.064], [8.693, 3.921, 7.169], [8.406, 7.182, 8.206], [7.933, 9.27, 11.797], [0.491, 7.145, 8.099], [9.006, 4.63, 10.302], [7.884, 1.887, 10.032], [2.058, 3.404, 5.555], [9.74, 7.282, 9.145], [9.75, 6.071, 10.268], [6.548, 8.226, 9.883], [4.563, 2.6, 8.444], [5.25, 7.533, 10.609], [3.766, 1.128, 14.987], [7.788, 4.695, 11.383], [5.439, 8.671, 7.938], [9.48, 9.436, 11.447], [3.94, 5.146, 5.416], [1.858, 6.798, 5.826], [2.643, 4.658, 13.482], [4.308, 0.776, 6.115], [7.441, 4.49, 12.982], [3.738, 7.964, 10.025], [6.03, 9.64, 9.089], [7.02, 7.79, 6.032], [6.2, 0.012, 13.159], [2.643, 10.439, 15.212], [7.302, 1.797, 8.501], [9.814, 8.663, 10.034], [4.41, 7.724, 5.671], [0.564, 7.515, 6.502], [7.098, 6.779, 14.745], [9.622, 7.086, 5.874], [4.414, 2.258, 5.366], [1.72, 10.037, 16.59], [2.794, 9.815, 17.8], [1.221, 1.483, 8.988], [6.127, 2.892, 8.542], [3.434, 6.524, 6.152], [3.345, 2.462, 15.877], [3.928, 3.719, 7.489], [5.436, 10.142, 5.758], [4.317, 1.161, 7.707], [8.194, 6.815, 6.626], [3.628, 3.622, 5.9], [8.135, 2.38, 7.217], [0.001, 9.098, 12.652], [0.884, 2.815, 6.484], [3.536, 6.479, 7.762], [1.755, 1.569, 10.48], [1.424, 10.497, 6.564], [8.848, 4.271, 8.73], [2.868, 0.084, 5.827], [5.616, 8.594, 6.322], [9.906, 3.359, 10.952], [0.703, 9.109, 6.245], [8.827, 4.311, 13.853], [5.447, 8.178, 12.092], [5.65, 10.358, 10.528], [10.112, 3.799, 6.396], [2.36, 5.525, 9.993], [3.504, 6.432, 9.38], [1.507, 2.741, 8.001], [10.273, 3.321, 20.928], [6.55, 5.773, 13.51], [6.322, 9.59, 11.896], [4.976, 5.967, 10.172], [8.016, 3.953, 19.81], [3.773, 1.484, 13.435], [9.998, 0.629, 24.104], [8.251, 10.012, 23.817], [10.29, 8.478, 21.425], [6.499, 9.69, 25.629], [8.25, 7.289, 23.625], [8.246, 2.039, 23.618], [9.82, 4.708, 19.392], [4.904, 3.728, 19.817], [8.692, 6.548, 19.702], [4.748, 8.543, 25.206], [9.923, 6.012, 22.029], [8.749, 0.606, 14.933], [1.247, 8.545, 25.21], [1.247, 4.766, 23.82], [2.872, 3.332, 21.44], [4.748, 10.013, 23.815], [8.247, 3.29, 25.204], [7.902, 9.142, 20.833], [8.248, 4.764, 23.818], [2.533, 3.5, 18.527], [8.37, 7.323, 21.528], [2.999, 1.998, 25.573], [3.002, 7.249, 25.582], [9.928, 3.31, 17.866], [6.498, 5.878, 24.109], [3.003, 0.833, 21.967], [9.797, 10.14, 20.464], [4.722, 1.124, 19.891], [4.746, 4.765, 23.818], [6.495, 7.25, 25.577], [6.497, 1.998, 25.572], [1.086, 0.615, 20.063], [3.006, 5.988, 21.976], [4.744, 7.29, 23.622], [8.434, 7.457, 14.224], [4.746, 2.039, 23.618], [9.994, 1.996, 25.576], [1.247, 10.014, 23.817], [2.997, 0.629, 24.103], [1.244, 7.292, 23.627], [9.524, 5.822, 17.511], [8.239, 2.568, 21.403], [8.249, 8.542, 25.208], [8.923, 4.334, 16.146], [2.996, 9.691, 25.63], [1.244, 2.041, 23.62], [4.746, 3.29, 25.204], [10.0, 9.689, 25.633], [9.995, 7.247, 25.586], [1.204, 7.018, 21.51], [9.997, 5.88, 24.112], [1.278, 2.011, 21.538], [1.246, 3.292, 25.206], [6.5, 0.627, 24.102], [2.996, 5.88, 24.11], [6.474, 10.397, 20.106], [1.182, 5.708, 19.913], [2.641, 8.366, 21.083], [8.332, 1.116, 19.937], [4.846, 2.406, 21.514], [4.536, 7.381, 21.411], [3.062, 4.71, 19.996], [6.497, 4.438, 25.631], [6.467, 6.587, 21.742], [5.053, 9.027, 20.408], [6.448, 0.9, 21.889], [5.089, 4.45, 16.974], [9.997, 4.437, 25.634], [8.753, 7.712, 17.876], [2.996, 4.438, 25.633], [0.815, 0.881, 16.917], [0.667, 8.933, 16.046], [5.788, 7.582, 15.236], [6.319, 5.447, 18.84], [6.777, 7.71, 18.193], [9.675, 9.309, 18.641], [7.451, 5.723, 15.963], [10.1, 1.474, 9.021], [6.04, 9.103, 16.709], [5.222, 0.716, 15.678], [1.388, 2.879, 16.936], [6.529, 0.257, 18.094], [9.943, 0.978, 22.048], [0.354, 4.08, 15.54], [2.797, 3.715, 11.247], [6.928, 1.467, 14.4], [6.52, 3.415, 21.891], [4.914, 2.336, 17.8], [4.575, 4.61, 14.769], [0.548, 4.015, 13.536], [9.547, 9.151, 14.656], [3.062, 10.12, 19.986], [8.864, 0.909, 17.305], [1.924, 0.323, 12.482], [6.404, 3.303, 13.378], [7.653, 2.78, 16.31], [8.144, 9.02, 16.437], [1.044, 2.126, 13.137], [4.325, 6.315, 19.724], [9.753, 0.587, 11.408]]}, "structure_after_r2SCAN": {"cell_angstrom": [10.5, 10.5, 31.0], "elements": "O Si O O O O Si O O O Si O O Si O O Si Si Si O O Si O O O Si Si O Si O O O Si O O Si Si O O Si O Si O Si O O O O Si Si O O Si O O Si O O Si O O O O O O O Si O O O Si O O O Hf O O O O O Hf O O Hf O O Hf O O O Hf O O O Hf O O O Hf O Hf O O O O O O O O O O O Hf O O Hf Hf Hf O O Hf O O Hf Hf Hf Hf Hf Hf Hf O O O Hf Hf Hf O O O O O O Hf O O O O La O O O O Lu O Lu O O O La Lu O La La Lu Lu Lu La La O O O O O O", "tags": "010010001011001101110100101100110100100110001000000100100001011101101111112212221112112212212112212111222112122222112122222121222111111121111212111111111111111111111111111111", "positions_angstrom": [[7.891, 5.193, 6.505], [9.416, 1.877, 10.408], [6.822, 0.282, 8.235], [1.609, 0.13, 8.185], [4.027, 2.458, 9.902], [0.536, 1.276, 6.064], [8.693, 3.921, 7.169], [8.406, 7.182, 8.206], [7.776, 9.552, 11.835], [0.491, 7.145, 8.099], [8.909, 4.688, 10.277], [7.858, 1.884, 10.031], [2.058, 3.404, 5.555], [9.74, 7.282, 9.145], [9.735, 6.087, 10.277], [6.643, 8.262, 9.848], [4.563, 2.6, 8.444], [5.371, 7.432, 10.49], [3.208, 1.277, 14.892], [7.594, 4.847, 11.208], [5.439, 8.671, 7.938], [9.31, 9.469, 11.37], [3.94, 5.146, 5.416], [1.858, 6.798, 5.826], [2.175, 4.725, 13.497], [4.308, 0.776, 6.115], [6.937, 4.424, 12.66], [3.818, 7.782, 10.016], [6.03, 9.64, 9.089], [7.02, 7.79, 6.032], [5.751, -0.178, 13.22], [2.1, 10.556, 15.045], [7.302, 1.797, 8.501], [9.686, 8.686, 9.994], [4.41, 7.724, 5.671], [0.564, 7.515, 6.502], [6.466, 6.79, 14.36], [9.622, 7.086, 5.874], [4.414, 2.258, 5.366], [1.037, 10.104, 16.326], [2.026, 9.768, 17.569], [1.221, 1.483, 8.988], [6.127, 2.892, 8.542], [3.434, 6.524, 6.152], [2.75, 2.534, 15.83], [3.928, 3.719, 7.489], [5.436, 10.142, 5.758], [4.317, 1.161, 7.707], [8.194, 6.815, 6.626], [3.628, 3.622, 5.9], [8.135, 2.38, 7.217], [-0.283, 9.045, 12.626], [0.884, 2.815, 6.484], [3.536, 6.479, 7.762], [1.66, 1.632, 10.526], [1.424, 10.497, 6.564], [8.848, 4.271, 8.73], [2.868, 0.084, 5.827], [5.616, 8.594, 6.322], [9.741, 3.41, 11.03], [0.703, 9.109, 6.245], [8.186, 4.195, 13.689], [5.508, 8.018, 12.005], [5.51, 10.295, 10.506], [10.112, 3.799, 6.396], [2.663, 5.239, 10.11], [3.624, 6.249, 9.368], [1.507, 2.741, 8.001], [9.401, 3.298, 20.709], [5.932, 5.602, 13.284], [6.123, 9.556, 11.896], [5.209, 5.881, 9.982], [7.177, 3.91, 19.55], [3.405, 1.663, 13.351], [9.076, 0.625, 23.881], [7.328, 10.008, 23.594], [9.365, 8.479, 21.231], [5.576, 9.686, 25.406], [7.327, 7.285, 23.402], [7.324, 2.035, 23.395], [8.988, 4.673, 19.138], [4.013, 3.774, 19.668], [7.805, 6.538, 19.481], [3.825, 8.539, 24.984], [9.014, 6.011, 21.82], [8.081, 0.731, 14.758], [0.325, 8.541, 24.987], [0.324, 4.762, 23.597], [1.947, 3.314, 21.186], [3.825, 10.009, 23.592], [7.325, 3.286, 24.981], [7.004, 9.14, 20.607], [7.326, 4.76, 23.595], [1.672, 3.698, 18.22], [7.492, 7.338, 21.307], [2.076, 1.994, 25.351], [2.08, 7.245, 25.359], [9.162, 3.284, 17.579], [5.575, 5.874, 23.886], [2.12, 0.825, 21.73], [8.905, 10.12, 20.22], [3.887, 1.168, 19.602], [3.823, 4.761, 23.596], [5.572, 7.246, 25.354], [5.574, 1.994, 25.349], [0.194, 0.593, 19.834], [2.079, 6.013, 21.779], [3.822, 7.286, 23.399], [7.709, 7.564, 13.765], [3.823, 2.035, 23.395], [9.072, 1.992, 25.354], [0.325, 10.01, 23.594], [2.075, 0.625, 23.88], [0.322, 7.288, 23.405], [8.812, 5.811, 17.342], [7.367, 2.545, 21.178], [7.327, 8.538, 24.985], [8.246, 4.383, 15.889], [2.074, 9.687, 25.407], [0.322, 2.037, 23.397], [3.824, 3.286, 24.981], [9.077, 9.685, 25.41], [9.073, 7.243, 25.363], [0.288, 7.026, 21.296], [9.075, 5.876, 23.889], [0.379, 1.986, 21.314], [0.324, 3.288, 24.983], [5.577, 0.623, 23.879], [2.074, 5.876, 23.888], [5.606, 10.393, 19.858], [0.27, 5.716, 19.73], [1.711, 8.395, 20.832], [7.464, 1.106, 19.712], [3.954, 2.407, 21.279], [3.578, 7.444, 21.213], [2.168, 4.736, 19.78], [5.574, 4.434, 25.409], [5.55, 6.615, 21.455], [4.158, 9.061, 20.211], [5.551, 0.898, 21.654], [4.434, 4.692, 16.969], [9.074, 4.433, 25.411], [7.909, 7.657, 17.595], [2.073, 4.434, 25.411], [0.13, 0.921, 16.695], [0.028, 9.03, 15.675], [5.064, 7.496, 14.88], [5.495, 5.576, 18.961], [5.945, 7.741, 17.859], [8.805, 9.26, 18.409], [6.931, 5.916, 15.672], [10.087, 1.532, 9.002], [5.375, 9.185, 16.329], [4.644, 0.811, 15.538], [0.684, 2.94, 16.596], [5.792, 0.214, 17.854], [9.035, 0.953, 21.825], [-0.297, 4.302, 15.314], [3.465, 3.598, 11.613], [6.286, 1.636, 14.148], [5.648, 3.41, 21.655], [4.4, 2.462, 17.588], [3.744, 5.41, 15.024], [0.124, 4.028, 13.297], [8.816, 9.252, 14.38], [2.209, 10.146, 19.718], [8.161, 0.962, 17.086], [1.462, 0.37, 12.512], [5.942, 3.161, 12.623], [6.846, 2.868, 16.048], [7.447, 8.998, 16.117], [0.544, 2.077, 13.451], [3.376, 6.38, 19.549], [9.72, 0.588, 11.333]]}, "run_times": ["melt and quench of 2 cells with the learned potential PET-MAD, 64 runs (174 atoms): 2,757 to 5,370 s each on 4 vCPUs (AMD EPYC, Intel Xeon).", "r²SCAN relaxation, 128 runs (174 atoms): 119 to 1,285 s each on 16 vCPUs (AMD EPYC, Intel Xeon).", "HSE06 single point, 3 runs (174 atoms): 583 to 1,109 s each on 16 vCPUs (AMD EPYC, Intel Xeon)."]}